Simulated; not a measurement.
{"formula": "Sc9In2Ga", "space_group": "P4/mmm", "property": "a calculation that gave no result", "of": {"calculation": "magnetocrystalline anisotropy", "settings": {"functional": "r2SCAN", "self-consistent": false}}, "method": {"name": "magnetocrystalline anisotropy, for the crystal as relaxed in r²SCAN", "program": "dft"}, "notes": ["The remaining notes are on the crystal's structure and ground state.", "r²SCAN can give a metal moments that are too large, or that the real one lacks, and can choose the wrong order."], "structure": {"cell": {"a": 4.482, "c": 13.439}, "sites": [["Sc", "1a", 0, 0, 0], ["Sc", "2e", 0, 0.5, 0.5], ["Sc", "2g", 0, 0, 0.3304], ["Sc", "4i", 0, 0.5, 0.1602], ["In", "2h", 0.5, 0.5, 0.3308], ["Ga", "1c", 0.5, 0.5, 0]], "relaxed_in": "r²SCAN", "starting_structure": "a calculated one from the Alexandria database"}, "ground_state": {"method": "r²SCAN", "program": "dft", "energy_above_hull_meV_per_atom": 32, "magnetic_order": "ferromagnetic"}, "notes_on_the_results": {"notes": ["The anisotropy is not settled, since the spins' response to spin–orbit coupling could not be solved."]}, "run_times": {"this_calculation": ["r²SCAN single point with force-theorem magnetic anisotropy, stopped by an error (12 atoms, 144 k-points, spin-polarised): 33 s on 16 vCPUs (AMD EPYC)."]}}